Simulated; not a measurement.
{"formula": "LaTe3", "space_group": "Cmcm", "property": "relaxed structure and ground state", "method": {"name": "r²SCAN", "program": "dft", "spin_orbit_shift_from": {"band gap": "r²SCAN+SOC", "formation energy": "r²SCAN+SOC"}, "in_general": "The crystal is relaxed with density functional theory in a plane-wave PAW code, using r²SCAN, a meta-GGA functional, with spin. DFT starts from a learned potential's guess (PET-MAD or PET-OMat) where that lies near the starting structure, and from the starting structure too where the guess goes far. A few collinear magnetic orders are tried wherever a moment survives, and the relaxation keeps the starting symmetry unless such an order lowers it. All this is at 0 K, for perfectly ordered crystals, without zero-point energy, spin–orbit coupling, a Hubbard U or long-range dispersion forces."}, "structure": {"cell": {"a": 4.451, "b": 27.229, "c": 4.405}, "sites": [["La", "4c", 0, 0.1706, 0.25], ["Te", "4c", 0, 0.2949, 0.25], ["Te", "4c", 0, 0.5736, 0.25], ["Te", "4c", 0, 0.9266, 0.25]], "relaxed_in": "r²SCAN", "starting_structure": "a calculated one from the Materials Project", "before_relaxation": {"space_group": "Cmcm", "cell": {"a": 4.428, "b": 27.172, "c": 4.431}, "sites": [["La", "4c", 0, 0.1705, 0.25], ["Te", "4c", 0, 0.295, 0.25], ["Te", "4c", 0, 0.5734, 0.25], ["Te", "4c", 0, 0.9265, 0.25]]}}, "values": {"volume_Å3_per_atom": 33.36, "density_g_per_cm3": 6.49, "formation_energy_eV_per_atom": -1.239, "cohesive_energy_eV_per_atom": 3.92, "band_gap_eV": 0.0, "formation_energy_with_spin_orbit_eV_per_atom": -1.236, "band_gap_with_spin_orbit_eV": 0.0, "magnetic_order": "none"}, "notes_on_the_results": {"notes": ["Relaxed LaTe₃: space group Cmcm, 8 atoms in the primitive cell, 33.36 Å³ per atom, 6.49 g/cm³", "Neighbours: La has 9 Te at 3.27 to 3.45 Å. Te1 has 5 La (4 at 3.27 and 1 at 3.38 Å). Te2 has 4 Te at 3.13 Å and 2 La at 3.45 Å. Te3 has 4 Te at 3.13 Å and 2 La at 3.44 Å.", "The strongest bonds, judged by their lengths, form layers, and the shortest contact between those is Te–Te at 4.56 Å.", "Formation energy: −1.239 eV per atom, from double hcp La (space group P6_3/mmc) and trigonal Te (space group P3_121).", "Magnetism: no moments. No lower state came from starting with parallel spins.", "Band gap (r²SCAN): none, so it is a metal. The density of states at the Fermi level, averaged over about 0.1 eV, is 0.19 per eV per atom.", "In r²SCAN it is a metal with spin–orbit coupling and without it. The coupling raises the density of states at the Fermi level by 0.01 per eV per atom, to 0.20.", "In r²SCAN the coupling raises the formation energy by 0.003 eV per atom, to −1.236."]}, "run_times": {"this_calculation": ["r²SCAN single point, 4 runs (8 atoms): from 10 s (120 k-points, light settings) to 23 s (120 k-points, spin-polarised, light settings) on 4 vCPUs, summing to 60 s.", "r²SCAN relaxation, 2 runs (8 atoms): 16 s (144 k-points, 8 steps) and 24 s (495 k-points, 7 steps) on 16 vCPUs.", "r²SCAN single point with band energies (8 atoms, 168 k-points, bands at 168 k-points): 12 s on 16 vCPUs (Intel Xeon).", "r²SCAN single point with density of states (8 atoms, 100 k-points, 800-point k-mesh for the density of states): 9 s on 16 vCPUs (AMD EPYC).", "r²SCAN+SOC single point with density of states (8 atoms, 100 k-points, 800-point k-mesh for the density of states): 43 s on 16 vCPUs (Intel Xeon).", "Together these used 32 vCPU-minutes."]}}